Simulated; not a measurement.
{"formula": "CsDyMgCl6", "space_group": "P312", "property": "band gap", "method": {"name": "HSE06, without phonons or spin–orbit coupling", "program": "our DFT code"}, "notes": ["Real 4f levels can lie within the gap, and absorb light below it.", "The remaining notes are on the crystal's structure and ground state.", "Dy is calculated as trivalent, with its 4f electrons held in the core, so their moment and levels are left out. Its PAW file is pslibrary's, regenerated with an added f projector that was set by agreement with VASP."], "values": {"band_gap_eV": 6.76, "gap_type": "indirect, but nearly direct", "valence_top_at": "L", "conduction_bottom_at": "Γ", "least_direct_gap_eV": 6.77, "least_direct_gap_at": "Γ"}, "structure": {"cell": {"a": 6.684, "c": 7.653}, "sites": [["Cs", "1a", 0, 0, 0], ["Dy", "1d", "1/3", "2/3", 0.5], ["Mg", "1f", "2/3", "1/3", 0.5], ["Cl", "6l", 0.3801, 0.014, 0.3076]], "relaxed_in": "r²SCAN+rVV10", "starting_structure": "a calculated one from the Alexandria database"}, "ground_state": {"method": "r²SCAN+rVV10", "program": "our DFT code", "energy_above_hull_meV_per_atom": 43, "band_gap_eV": 5.92, "magnetic_order_without_4f_moments": "none"}, "notes_on_the_results": {"on_the_method": {"known_error": "In our tests on 19 halides to which it gave over 6 eV, HSE06 was 2 eV narrower than the measured gap on average."}}, "run_times": {"this_property": ["Our DFT code, HSE06 single point with band energies (9 atoms, 3×3×3 k-mesh, bands at 4 k-points): 62 s on 16 vCPUs (Intel Xeon)."]}}